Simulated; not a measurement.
{"formula": "Na2CdSiS4", "space_group": "I-4", "property": "relaxed structure and formation energy", "method": {"name": "r²SCAN", "program": "dft", "known_error": "On compounds other than oxides and halides in our tests, it missed measured formation enthalpies by 0.06 eV per atom and volumes by 1.6% on average. Its competing phases and elements may have used any of our builds. Put on one zero, their energies agreed within 0.13 meV per atom in nine of ten, but about one magnetic run in fifty ended in another state."}, "notes": ["A learned potential took the relaxation's first steps, and DFT finished it. No distortion of lower symmetry was looked for, except any that an order of spins or orbitals brings, so the crystal may be unstable against one.", "The hull is built from a list of measured and predicted phases of these elements, in the same method. Most of those were relaxed by a learned potential and then loosely by DFT, which in a few left the potential's cell as it was.", "A label such as Na1 counts that element's sites, in the structure's order.", "The formation energy is relative to bcc Na, hcp Cd, diamond Si and orthorhombic S₈.", "Our list of phases has no other structure of this formula, so none was compared.", "The gap in r²SCAN is typically 20 to 30% too narrow, by our tests."], "structure": {"cell": {"a": 6.318, "c": 9.661}, "sites": [["Na", "2a", 0, 0, 0], ["Na", "2c", 0, 0.5, 0.25], ["Cd", "2b", 0, 0, 0.5], ["Si", "2d", 0, 0.5, 0.75], ["S", "8g", 0.1919, 0.2868, 0.6338]], "relaxed_in": "r²SCAN", "before_relaxation": {"source": "a calculated one from the Open Quantum Materials Database", "space_group": "I-4", "cell": {"a": 6.349, "c": 9.674}, "sites": [["Na", "2a", 0, 0, 0], ["Na", "2c", 0, 0.5, 0.25], ["Cd", "2b", 0, 0, 0.5], ["Si", "2d", 0, 0.5, 0.75], ["S", "8g", 0.1929, 0.2866, 0.6346]]}}, "values": {"formation_energy_eV_per_atom": -1.078, "energy_above_hull_meV_per_atom": 20, "cohesive_energy_eV_per_atom": 3.54, "band_gap_eV": 3.26, "gap_is_direct": false, "least_direct_gap_eV": 3.54, "density_g_per_cm3": 2.71, "volume_Å3_per_atom": 24.1, "magnetic_order": "none", "dimensions_of_bonding": 3, "is_polar": false, "nearest_neighbours_Å": {"Si–S": 2.13, "Cd–S": 2.53, "Na–S": 2.7}, "neighbours": {"Na1": "4 S at 2.70 Å [NaS₄ tetrahedron, angles 103 to 123°]", "Na2": "4 S at 2.89 Å [NaS₄, with angles of 99 and 134°]", "Cd": "4 S at 2.53 Å [CdS₄ tetrahedron, angles 105 to 119°]", "Si": "4 S at 2.13 Å [SiS₄ tetrahedron, angles 106 to 116°]", "S": "1 Si at 2.13 Å, 1 Cd at 2.53 Å and 2 Na at 2.70 and 2.89 Å"}, "shortest_distances_of_other_pairs_Å": {"Na–Na": 3.98, "Na–Cd": 3.98, "Na–Si": 3.98, "Cd–Si": 3.98}, "lowest_mixture_of_other_formulas": [{"formula": "Na2SiS3", "space_group": "P2_1/c", "share_of_atoms": 0.75, "formation_energy_eV_per_atom": -1.194, "structure_is_by_analogy": true}, {"formula": "CdS", "space_group": "P6_3mc", "share_of_atoms": 0.25, "formation_energy_eV_per_atom": -0.81, "structure_is_from": "the Materials Project"}], "energy_above_that_mixture_meV_per_atom": 20}, "notes_on_the_results": {"notes": ["Through its 4 S, each Na shares corners with 4 Na (Na–S–Na 91°), 4 Cd and 4 Si. Through its 4 S, Cd shares corners with 8 Na and 4 Si. Through its 4 S, Si shares corners with 8 Na and 4 Cd.", "No moments survive from a start with parallel spins.", "The band gap is indirect, from the zone-boundary point k = (0.5, 0.5, 0) to Γ. The least direct gap lies at Γ. Here k is in the reciprocal axes of the conventional cell."]}, "run_times": {"relaxation_and_ground_state": ["The learned potential PET-MAD, first guess at the structure, which DFT may not use (8 atoms): 11 s on 4 vCPUs (AMD EPYC).", "r²SCAN single point, 2 runs (8 atoms): 7 s (4×4×4 k-mesh, spin-polarised) and 10 s (200 k-points) on 4 vCPUs (AMD EPYC).", "r²SCAN relaxation (8 atoms, 4×4×4 k-mesh, 4 steps): 5 s on 4 vCPUs (AMD EPYC).", "r²SCAN single point with band energies, 2 runs (8 atoms, 4×4×4 k-mesh): 6 s (bands at 17 k-points) and 11 s (bands at 62 k-points) on 4 vCPUs (AMD EPYC).", "Together these used 3.3 vCPU-minutes."]}}